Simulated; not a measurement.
{"formula": "URh2Si2", "space_group": "I4/mmm", "property": "altermagnetism and spin splitting", "method": {"name": "r²SCAN", "program": "dft", "known_error": "Its classing of a given order agreed with a second analysis for all 137 antiferromagnets in our tests, so it is as sure as the calculated order and structure."}, "notes": ["These values belong to the calculated collinear order, which may well not be the real one, and another order would have others.", "In the calculated order, spins are parallel out to 5.74 Å, and opposed in all of the U–U pairs at 5.76 Å and in 4/5 at 8.12 Å. The real crystal's pattern can be another.", "The values leave out spin–orbit coupling.", "The remaining notes are on the crystal's structure and ground state.", "A partly filled 5f shell has several states in r²SCAN, and a calculation can end in one that is up to 0.1 eV per atom above the lowest, with another gap and another ranking of the magnetic orders. In our tests, r²SCAN's volumes for metals with moments on uranium ran from 4% too small to 7% too large.", "The moments on uranium are the spins alone, without the orbital moment, which opposes the spin and is usually as large or larger. The real moments on uranium, and their order, may be quite different, and in many such metals they vanish.", "DFT can miss strong correlation in the 5f bands of uranium, so the real states at the Fermi level may be quite different.", "r²SCAN can give a metal moments that are too large, or that the real one lacks, and can choose the wrong order."], "caution": "The crystal's structure or ground state is in some doubt; see the notes after the results.", "values": {"is_altermagnet": false, "largest_spin_moment_within_a_sphere_μB": 2.32}, "measured": ["Measured: ordered moment 2 μB (ThCr2Si2 type, for U).", "Measured: ordered moment 1.95 μB (ThCr2Si2 type, for U).", "Measured: ordered moment 1.96 μB (for U, at 4.2 K, by neutron diffraction, on a polycrystal)."], "structure": {"cell": {"a": 4.057, "c": 9.979}, "sites": [["U", "2a", 0, 0, 0], ["Rh", "4d", 0, 0.5, 0.25], ["Si", "4e", 0, 0, 0.3796]], "relaxed_in": "r²SCAN", "starting_structure": "a measured one from the Crystallography Open Database"}, "ground_state": {"method": "r²SCAN", "program": "dft", "energy_above_hull_meV_per_atom": 0, "magnetic_order": "antiferromagnetic"}, "notes_on_the_results": {"notes": ["It isn't an altermagnet, since a translation takes one spin's atoms to the other's, which makes the two spins' bands the same at every k-point. None of the orders that were searched is one.", "The remaining notes are on the crystal's structure and ground state.", "Learned potentials relaxed some other structures of this formula and put them higher, and DFT didn't calculate them, so one may still be lower."]}}